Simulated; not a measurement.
{"formula": "BaCd2As2", "space_group": "P-3m1", "property": "point defect", "of": {"defect": "La on Ba's site"}, "method": {"name": "r²SCAN+rVV10 supercell at one k-point, searched from several starting structures in PBEsol, corrected for its size, and set against HSE06's band edges", "program": "VASP 6.6.1, with our DFT code for the band edges and the permittivity, and pydefect 0.10.1 for the correction"}, "notes": ["Charges from +1 to −1 were calculated, in a supercell of 50 atoms whose images lie 11.0 Å apart. There, at one mean-value k-point, away from Γ, VASP relaxed ten defect structures with PBEsol, and then, with r²SCAN+rVV10, the best at each charge that the defect held. A relaxation stops, often at its first step in the second functional, once it is predicted to gain under 4 meV more in the first or 8 meV in the second, and that gain is counted. One that runs out of steps may have up to 50 meV left. The size correction (after Kumagai and Oba) uses a static permittivity of 19 to 23 by axis.", "Only the nearest neighbours are listed, so longer bonds may be left out."], "caution": "Some of these results are doubtful; see the notes after them.", "values": {"host_band_gap_eV": 0.98, "stable_charges": [1, 0], "transition_levels": [{"charges": "+1/0", "above_valence_band_eV": 0.98, "below_conduction_band_eV": 0.01, "kind": "shallow donor"}], "formation_energy_with_fermi_level_at_valence_band_top_eV": {"+1": -0.58, "0": 0.4}, "formation_energy_with_fermi_level_in_mid_gap_eV": -0.09, "growth_for_these_energies": {"favours_the_defect": "most", "chemical_potentials_from_elements_at_0_K_eV": {"La": -3.16, "Ba": -3.0}, "in_equilibrium_with": ["elemental Cd", "solid La₂Cd₃As₄ from our own calculations"]}}, "structure": {"cell": {"a": 4.521, "c": 7.688}, "sites": [["Ba", "1a", 0, 0, 0], ["Cd", "2d", "1/3", "2/3", 0.3708], ["As", "2d", "1/3", "2/3", 0.7367]], "relaxed_in": "r²SCAN+rVV10", "starting_structure": "a calculated one from the Materials Project"}, "ground_state": {"method": "r²SCAN+rVV10", "program": "our DFT code", "energy_above_hull_meV_per_atom": 0, "magnetic_order": "none"}, "notes_on_the_results": {"notes": ["Aligned by the mean electrostatic potential, HSE06's valence-band top lies 0.16 eV below r²SCAN+rVV10's, and its conduction-band bottom 0.15 eV above r²SCAN+rVV10's, whose gap is 0.68 eV with the supercell's settings. Unless it is said below, a deep level stays put while those edges move, so its depth changes by that edge's shift.", "The level (+1/0) is shallow: no deeper state of its electron was found by a search that began in PBEsol, and a hydrogen-like model with a calculated band mass of 0.12 free-electron masses binds it by under 0.01 eV.", "At a charge of +1, it has 6 As at 3.16 Å and 6 Cd at 3.85 Å, where Ba had 6 As at 3.30 Å and 6 Cd at 3.86 Å.", "Where La has a partly filled d or f shell, its levels are less sure, since r²SCAN misplaces such a shell. At a charge of −1 the extra electrons spread widely from each of the search's usual starting structures that settled in PBEsol, whose conduction band lies too low. So four distorted starting structures were relaxed again at a k-point where that band lies 0.64 eV higher. None gave a settled structure with those electrons localised in the gap. A DX centre isn't ruled out.", "With the Fermi level less than 0.58 eV above the valence-band top its energy is below zero, so it would form until it had pushed the Fermi level back.", "The remaining notes are on the crystal's structure and ground state.", "Learned potentials relaxed some other structures of this formula and put them higher, and DFT didn't calculate them, so one may still be lower.", "At its size, the gap in r²SCAN+rVV10 is typically 20 to 40% too narrow, by our tests, and can be under half the real one."], "on_the_method": {"known_error": "Twenty donors' levels were 0.15 eV from measured ones on average, but the seven deeper than 0.1 eV were 0.4 off and the worst 1.4; formation energies were 0.5 eV off for Schottky and Frenkel pairs, nearly all in halides, and a like calculation of neutral oxygen vacancies was 0.8 eV off."}}, "run_times": {"this_property": ["Our DFT code, r²SCAN single point, 2 runs (5 atoms): 4 s (75 k-points) and 6 s (320 k-points) on 4 vCPUs (AMD EPYC).", "Our DFT code, r²SCAN single point with band energies, 5 runs (5 atoms, 196 k-points): from 5 s (bands at 6 k-points) to 11 s (bands at 118 k-points) on 4 vCPUs (AMD EPYC), summing to 35 s.", "Our DFT code, HSE06 single point with band energies (5 atoms, 144 k-points, bands at 1 k-point): 22 s on 16 vCPUs (AMD EPYC).", "Our DFT code, r²SCAN single point with band energies (5 atoms, 196 k-points, bands at 4 k-points): 13 s on 4 vCPUs (Intel Xeon).", "Our DFT code, r²SCAN DFPT Γ-point phonons, permittivity and Born charges with their ground state (5 atoms, 320 k-points, 845-point k-mesh for the density and further k-points of its own for the field's response): 42 s on 16 vCPUs (AMD EPYC).", "pydefect, finite-size charge corrections, 9 runs: 2 to 3 s each on 4 vCPUs (AMD EPYC), summing to 21 s.", "Its runs, timed or not, include those on the perfect crystal, and any on an element, but not those behind its hull of competing phases."]}}